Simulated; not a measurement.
{"defect": "a regular O atom, as a place where a carrier may trap itself", "place": "2.3 Å into the amorphous InGaZn₄O₇ from interface 2, amorphous InGaZn₄O₇ over amorphous HfO₂", "stack": "amorphous HfO₂ on amorphous InGaZn₄O₇", "series": ["regular sites of one stack as traps, in a stack of amorphous HfO₂ on amorphous InGaZn₄O₇"], "model": "The clean cell has 263 atoms and is 11.0 × 11.0 Å in the plane. It repeats 14 Å of amorphous InGaZn₄O₇ and 12 Å of amorphous HfO₂, with no vacuum. The periodic stack has 14 Å of amorphous InGaZn₄O₇ and 12 Å of amorphous HfO₂, with two abrupt interfaces and no hydrogen. Both glasses were melted and quenched together, with walls to keep their cations from mixing, on the learned potential NEP89, and then annealed on the learned potential PET-MAD, while a restraint kept the layers from polarising along the normal. This one was chosen from 10 that r²SCAN relaxed, by their energies, gaps, built-in fields and odd coordinations. r²SCAN aged it by keeping whichever of 560 local disturbances lowered it, and relaxed its atoms and its period at a fixed area. It is one model of many possible local structures.", "method": "Plane-wave PAW DFT in our DFT code, with waves that fade out about a cutoff of 510 eV and end at 561, the one k-point (¼, ¼, ¼) and 0.01 eV of Gaussian smearing. The meta-GGA r²SCAN and the screened hybrid HSE06 each relaxed all the atoms, at a fixed lattice. The learned potential PET-MAD, which knows no charge, relaxed 42 starts near this site and proposed 10 forms. Rough neutral single points, and then the relaxed states' orbitals, suggested which charges could be stable with the Fermi level between about -0.2 and 2.7 eV on HSE06's scale below. No charge past ±4 was tried, nor past ±2 in a cell that differs from the clean one only by an O atom or an added H. r²SCAN relaxed the likeliest forms, and some that were built by rule, with the charge +2, +1 or 0. In each charge that it held, it also relaxed any new form among the lowest two that another learned potential found from those forms and 32 or more distortions. That search had two rounds, whose starts and forms are counted together, repeats included. The second had more and other distortions, and handed up to twice as many forms to r²SCAN. HSE06 relaxed the lowest of them and further starts, with the charge +1 or 0. Each charge's lowest state was then solved again, in every functional, with a free spin and a search for lower electronic states. A charge counts only if it stays at the defect. Its periodic images are removed by this study's own solution of Komsa and Pasquarello's model, with a Gaussian charge and a fitted dipole between layers of calculated permittivity, lined up at the far atoms. As a check, HSE06 relaxed each state again in a cell of twice the area, without that search. A layer's band edges are calculated apart, in the same functional on a k-mesh, and lined up by the potential at its inner atoms. They are the bulk material's, and lack a thin layer's confinement, though a monolayer's are those of the lone sheet. A crystal's have r²SCAN's shift from spin–orbit coupling, which nothing else has, and a glass's lie in the tails of its bands. No energy has vibrations or temperature.", "known_errors": "Against 10 measured levels of dangling bonds at Si and SiC under SiO₂, HSE06 was 0.58 eV off on average (28% of the gap). That failed our check, as it did no better between like cases than predicting no change. On Si its +1/0 levels were on average 0.31 eV too low (28%), and its 0/−1 levels 0.13 eV too high (12%). On SiC those of a C adatom over a second-layer C, which may not be the measured centre, were 2.01 eV too high (62%). Against 46 measured levels of main-group defects in bulk crystals, placed in the middle of such stacks' channels, HSE06 gave a value for 43, and was 0.13 eV off on average (7% of the gap). That missed our marks, but beat predicting no change between like cases. Against 24 measured levels of transition metals placed likewise, HSE06 was 0.18 eV off on average (13% of the gap). That passed our check. Against 9 measured levels in insulators, which are less surely assigned, HSE06 gave a value for 7, and was 0.54 eV off on average (8% of the insulator's calculated gap), mostly too low. That missed our marks, but beat predicting no change between like cases. Against 36 measured valence offsets at insulators, HSE06 was 0.73 eV off on average (36% of their size), mostly too low. That missed our marks, but beat predicting no change between like cases. HSE06's isotropic hyperfine couplings were a median of 22% from 9 measured ones. That missed our marks, but beat predicting no change between like cases. A 4×4 k-mesh moved r²SCAN's formation energies of seven defects by up to 0.03 eV (about 1%) in a stack on Si that is 12 Å wide, and a Si vacancy's by 0.18 eV (about 5%) in one of 11 Å. The search for forms had one round unless the method says two, and it can miss a lower one, above all in a glass. After one round, a harder search put some charge over 0.1 eV lower in r²SCAN in 18 of 70 random defects, by 0.55 eV on average (19% of those formation energies) and up to 1.3. After two, a third round did so in 8 of 50 others, by 0.47 eV on average (23% of those formation energies) and up to 1.0. A state with fewer than two unpaired electrons had our DFT code's light search for lower electronic states, and its standard one lowered none of 180 such states. In 139 defects, VASP's r²SCAN levels on the same structures differed by 0.02 eV on average (0.8% of the first layer's HSE06 gap).", "notes": ["r²SCAN has charge +1 lowest in part or all of the gap, and no HSE06 run of it stayed at the defect. So the other functionals' lowest held charges may not be the stable ones.", "The clean stack has this site as it stands, so the formation energies are only those of charging or reshaping it.", "None of the other charges that were tried gave HSE06 a deep level in that range. This cell can't show a shallow level."], "conventions": "Edges, levels and orbitals count from each functional's own valence edge of amorphous InGaZn₄O₇, where that layer comes nearest to the defect. A formation energy has the Fermi level there. Atoms keep their numbers in the clean stack. The near atoms' places count from the defect's centre, with z across the layers. Each is at its periodic image nearest that, so a bond may cross the cell's edge. An IAO charge is an atom's charge in our DFT code's intrinsic atomic orbitals.", "the_site_in_the_clean_stack_in_HSE06": {"atoms": [{"atom": "O126", "bonds_angstrom": ["Ga 1.814", "In 2.059", "Zn 2.136"], "bond_angles_degrees": [95.2, 120.1, 139.1], "iao_charge": -0.95}]}, "band_edges_eV": {"HSE06": {"amorphous InGaZn₄O₇": {"valence": 0.0, "conduction": 2.47}, "amorphous HfO₂": {"valence": -0.02, "conduction": 5.53}}, "HISS": {"amorphous InGaZn₄O₇": {"valence": 0.0, "conduction": 3.4}, "amorphous HfO₂": {"valence": -0.05, "conduction": 6.3}}, "TASK": {"amorphous InGaZn₄O₇": {"valence": 0.0, "conduction": 2.25}, "amorphous HfO₂": {"valence": -0.2, "conduction": 5.11}}, "r²SCAN": {"amorphous InGaZn₄O₇": {"valence": 0.0, "conduction": 1.32}, "amorphous HfO₂": {"valence": -0.13, "conduction": 4.31}}}, "lowest held charges as the Fermi level rises through the gap of amorphous InGaZn₄O₇": {"HSE06": ["0"], "HISS": ["0"], "TASK": ["0"], "r²SCAN": ["+1", "0"]}, "charge_transition_levels": [{"charges": "+1/0", "eV": {"r²SCAN": 0.2}, "against amorphous InGaZn₄O₇": {"in the gap": ["r²SCAN"]}}], "charge_states": [{"charge": "+1", "formation_energy_eV": {"r²SCAN": -0.2}, "in_r²SCAN": {"net_spin_moment_mu_B": 1, "atoms": [{"atom": "O126", "bonds_angstrom": {"Ga2": 1.823, "Zn30": 2.075, "In18": 2.079}, "bond_angles_degrees": [96.0, 118.7, 139.0]}, {"atom": "O231", "bonds_angstrom": {"Zn57": 1.959, "Zn30": 1.993, "Hf173": 2.098}, "bond_angles_degrees": [106.5, 121.9, 131.5]}], "largest_move_of_a_host_atom_angstrom": {"within 5 Å": 0.12, "beyond": 0.2}, "hirshfeld_spins": {"O231": 0.31, "O260": 0.23, "O255": 0.1, "O206": 0.06}, "localised_orbitals": [{"eV": 0.27, "spin": "down", "filling": 0.0, "share_on_the_near_atoms": 0.37, "largest_shares": {"O231": 0.28, "O260": 0.21, "O255": 0.09, "O206": 0.05}}], "included_correction_for_periodic_images_eV": 0.01, "near_atoms_angstrom": {"O126": [-0.04, 0.01, 0.04], "Ga2": [1.45, 0.94, 0.51], "In18": [0.17, -1.94, -0.67], "Zn30": [-1.89, 0.36, -0.84], "O263": [-0.51, -1.08, -2.52], "O252": [-0.79, -2.47, 1.31], "O121": [1.05, 2.7, 0.4], "O249": [3.0, 0.14, -0.26], "O134": [-2.47, 1.83, 0.23], "Zn27": [-0.93, 2.94, 0.43], "O226": [-2.66, -1.43, -0.78], "O215": [2.13, 0.46, 2.24], "Zn52": [-2.05, -1.18, 2.09], "Zn65": [2.32, -1.48, 2.45], "O257": [1.89, -2.95, -1.4], "O231": [-2.6, 1.2, -2.5], "O197": [-1.07, -3.46, -1.34], "Zn57": [-1.9, 3.02, -2.56], "Hf173": [-3.78, 0.42, -4.06]}}}, {"charge": "0", "formation_energy_eV": {"HSE06": 0.0, "HISS": 0.01, "r²SCAN": 0.0}, "in_HSE06": {"net_spin_moment_mu_B": 0, "atoms": [{"atom": "O126", "bonds_angstrom": {"Ga2": 1.814, "In18": 2.059, "Zn30": 2.138}, "bond_angles_degrees": [95.1, 120.3, 139.0], "iao_charge": -0.95, "iao_charge_in_the_clean_stack": -0.95}], "largest_move_of_a_host_atom_angstrom": {"within 5 Å": 0.01, "beyond": 0.03}, "included_correction_for_periodic_images_eV": 0.0, "near_atoms_angstrom": {"O126": [0.0, 0.0, 0.0], "Ga2": [1.48, 0.93, 0.48], "In18": [0.17, -1.92, -0.72], "Zn30": [-1.92, 0.36, -0.87], "O263": [-0.54, -1.04, -2.55], "O252": [-0.77, -2.47, 1.28], "O121": [1.07, 2.69, 0.41], "O134": [-2.42, 1.8, 0.3], "O249": [3.05, 0.16, -0.26], "Zn27": [-0.91, 2.94, 0.42], "O215": [2.14, 0.45, 2.22], "O226": [-2.66, -1.45, -0.78], "Zn52": [-2.04, -1.2, 2.11], "Zn65": [2.32, -1.49, 2.44], "O257": [1.9, -2.93, -1.41], "O231": [-2.71, 1.17, -2.49], "O197": [-1.04, -3.46, -1.38]}}, "change of HSE06's formation energy in a cell of twice the area, eV": 0.0}], "charges_tried_and_not_held": {"HSE06": {"+1": "the charge or a change of bonds went elsewhere in the stack"}, "r²SCAN": {"+2": "a hole lay in the stack's own filled states, wholly or in part"}}, "run_times": ["r²SCAN relaxation in our DFT code, 9 runs (263 atoms): 108 to 917 s each on 16 vCPUs (AMD EPYC, Intel Xeon, Intel Xeon 6975P-C).", "search of the defect's forms with the learned potential PET-MAD, 2 runs (263 atoms): 178 to 209 s each on 16 vCPUs (AMD EPYC).", "r²SCAN single point with a search for lower states in our DFT code, 3 runs (263 atoms): 173 to 260 s each on 32 vCPUs (AMD EPYC, Intel Xeon).", "r²SCAN rough single points on the proposed forms in our DFT code, 2 runs (263 atoms): 77 to 234 s each on 16 vCPUs (AMD EPYC 9755, Intel Xeon 6975P-C).", "relaxations with a learned potential, and not DFT, 4 runs (263 atoms): 7 to 10 s each on one shared H100.", "r²SCAN relaxation in our DFT code (263 atoms): 44 s on one H100.", "HSE06 relaxation in our DFT code, 2 runs (263 to 526 atoms): 42 to 44 s each on one H200.", "HSE06 single point with a search for lower states in our DFT code (263 atoms): 1,211 s on 32 vCPUs (AMD EPYC).", "HSE06 relaxation in our DFT code, 4 runs (263 to 526 atoms): 25 to 174 s each on one H100.", "HSE06 single point with a search for lower states in our DFT code (263 atoms): 62 s on one H100.", "HISS single point with a search for lower states in our DFT code (263 atoms): 85 s on one H100.", "HISS single point with a search for lower states in our DFT code (263 atoms): 1,617 s on 32 vCPUs (AMD EPYC).", "TASK single point with a search for lower states in our DFT code (263 atoms): 20 s on one H100.", "TASK single point with a search for lower states in our DFT code (263 atoms): 174 s on 32 vCPUs (AMD EPYC)."]}